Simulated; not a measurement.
{"formula": "ZnS", "space_group": "P3m1", "property": "electric field gradients and quadrupole couplings", "method": {"name": "r²SCAN", "program": "dft", "known_error": "In our tests on 74 crystals, 83 quadrupole couplings of various elements lay typically 10% from the measured ones, and within 25% four times in five, though small ones can be far off."}, "notes": ["The gradients are for atoms at rest. Vzz is the tensor's principal value of largest size. A coupling is the size of eQVzz/h, for the isotope's tabulated quadrupole moment Q (Stone, IAEA, INDC(NDS)-0833, 2021). A site's number counts its element's sites in the structure's order.", "The remaining notes are on the crystal's structure and ground state.", "The gap in r²SCAN is typically 20 to 30% too narrow, by our tests."], "structure": {"cell": {"a": 3.81, "c": 62.288}, "sites": [["Zn", "1a", 0, 0, 0], ["Zn", "1a", 0, 0, 0.1001], ["Zn", "1a", 0, 0, 0.2001], ["Zn", "1a", 0, 0, 0.3501], ["Zn", "1a", 0, 0, 0.5001], ["Zn", "1a", 0, 0, 0.6501], ["Zn", "1a", 0, 0, 0.8], ["Zn", "1b", "1/3", "2/3", 0.1501], ["Zn", "1b", "1/3", "2/3", 0.3], ["Zn", "1b", "1/3", "2/3", 0.4001], ["Zn", "1b", "1/3", "2/3", 0.6], ["Zn", "1b", "1/3", "2/3", 0.7001], ["Zn", "1b", "1/3", "2/3", 0.85], ["Zn", "1b", "1/3", "2/3", 0.9501], ["Zn", "1c", "2/3", "1/3", 0.05], ["Zn", "1c", "2/3", "1/3", 0.2501], ["Zn", "1c", "2/3", "1/3", 0.45], ["Zn", "1c", "2/3", "1/3", 0.5501], ["Zn", "1c", "2/3", "1/3", 0.7501], ["Zn", "1c", "2/3", "1/3", 0.9], ["S", "1a", 0, 0, 0.0626], ["S", "1a", 0, 0, 0.1627], ["S", "1a", 0, 0, 0.3125], ["S", "1a", 0, 0, 0.4625], ["S", "1a", 0, 0, 0.6126], ["S", "1a", 0, 0, 0.7626], ["S", "1a", 0, 0, 0.9625], ["S", "1b", "1/3", "2/3", 0.1126], ["S", "1b", "1/3", "2/3", 0.2626], ["S", "1b", "1/3", "2/3", 0.3626], ["S", "1b", "1/3", "2/3", 0.5626], ["S", "1b", "1/3", "2/3", 0.6627], ["S", "1b", "1/3", "2/3", 0.8125], ["S", "1b", "1/3", "2/3", 0.9126], ["S", "1c", "2/3", "1/3", 0.0125], ["S", "1c", "2/3", "1/3", 0.2126], ["S", "1c", "2/3", "1/3", 0.4126], ["S", "1c", "2/3", "1/3", 0.5126], ["S", "1c", "2/3", "1/3", 0.7126], ["S", "1c", "2/3", "1/3", 0.8625]], "relaxed_in": "r²SCAN", "starting_structure": "a measured one from the Crystallography Open Database"}, "values": {"sites": {"Zn1": {"Vzz_1e21_V_per_m2": 0.047, "asymmetry": 0.0, "Vzz_axis": "along c (towards a neighbouring S)", "isotope": "67Zn", "quadrupole_coupling_size_MHz": 0.139, "highest_NQR_line_MHz": 0.042}, "Zn2": {"Vzz_1e21_V_per_m2": 0.063, "asymmetry": 0.0, "Vzz_axis": "along c (towards a neighbouring S)", "isotope": "67Zn", "quadrupole_coupling_size_MHz": 0.187, "highest_NQR_line_MHz": 0.056}, "Zn3": {"Vzz_1e21_V_per_m2": 0.033, "asymmetry": 0.0, "Vzz_axis": "along c (towards a neighbouring S)", "isotope": "67Zn", "quadrupole_coupling_size_MHz": 0.096, "highest_NQR_line_MHz": 0.029}, "Zn4": {"Vzz_1e21_V_per_m2": -0.07, "asymmetry": 0.0, "Vzz_axis": "along c (towards a neighbouring S)", "isotope": "67Zn", "quadrupole_coupling_size_MHz": 0.206, "highest_NQR_line_MHz": 0.062}, "Zn5": {"Vzz_1e21_V_per_m2": -0.069, "asymmetry": 0.0, "Vzz_axis": "along c (towards a neighbouring S)", "isotope": "67Zn", "quadrupole_coupling_size_MHz": 0.204, "highest_NQR_line_MHz": 0.061}, "Zn6": {"Vzz_1e21_V_per_m2": -0.069, "asymmetry": 0.0, "Vzz_axis": "along c (towards a neighbouring S)", "isotope": "67Zn", "quadrupole_coupling_size_MHz": 0.203, "highest_NQR_line_MHz": 0.061}, "Zn7": {"Vzz_1e21_V_per_m2": 0.017, "asymmetry": 0.0, "Vzz_axis": "along c (towards a neighbouring S)", "isotope": "67Zn", "quadrupole_coupling_size_MHz": 0.05, "highest_NQR_line_MHz": 0.015}, "Zn8": {"Vzz_1e21_V_per_m2": -0.071, "asymmetry": 0.0, "Vzz_axis": "along c (towards a neighbouring S)", "isotope": "67Zn", "quadrupole_coupling_size_MHz": 0.208, "highest_NQR_line_MHz": 0.063}, "Zn9": {"Vzz_1e21_V_per_m2": 0.047, "asymmetry": 0.0, "Vzz_axis": "along c (towards a neighbouring S)", "isotope": "67Zn", "quadrupole_coupling_size_MHz": 0.138, "highest_NQR_line_MHz": 0.041}, "Zn10": {"Vzz_1e21_V_per_m2": 0.033, "asymmetry": 0.0, "Vzz_axis": "along c (towards a neighbouring S)", "isotope": "67Zn", "quadrupole_coupling_size_MHz": 0.098, "highest_NQR_line_MHz": 0.029}, "Zn11": {"Vzz_1e21_V_per_m2": 0.047, "asymmetry": 0.0, "Vzz_axis": "along c (towards a neighbouring S)", "isotope": "67Zn", "quadrupole_coupling_size_MHz": 0.137, "highest_NQR_line_MHz": 0.041}, "Zn12": {"Vzz_1e21_V_per_m2": 0.032, "asymmetry": 0.0, "Vzz_axis": "along c (towards a neighbouring S)", "isotope": "67Zn", "quadrupole_coupling_size_MHz": 0.095, "highest_NQR_line_MHz": 0.028}, "Zn13": {"Vzz_1e21_V_per_m2": 0.047, "asymmetry": 0.0, "Vzz_axis": "along c (towards a neighbouring S)", "isotope": "67Zn", "quadrupole_coupling_size_MHz": 0.139, "highest_NQR_line_MHz": 0.042}, "Zn14": {"Vzz_1e21_V_per_m2": 0.034, "asymmetry": 0.0, "Vzz_axis": "along c (towards a neighbouring S)", "isotope": "67Zn", "quadrupole_coupling_size_MHz": 0.1, "highest_NQR_line_MHz": 0.03}, "Zn15": {"Vzz_1e21_V_per_m2": -0.068, "asymmetry": 0.0, "Vzz_axis": "along c (towards a neighbouring S)", "isotope": "67Zn", "quadrupole_coupling_size_MHz": 0.202, "highest_NQR_line_MHz": 0.061}, "Zn16": {"Vzz_1e21_V_per_m2": 0.016, "asymmetry": 0.0, "Vzz_axis": "along c (towards a neighbouring S)", "isotope": "67Zn", "quadrupole_coupling_size_MHz": 0.047, "highest_NQR_line_MHz": 0.014}, "Zn17": {"Vzz_1e21_V_per_m2": 0.047, "asymmetry": 0.0, "Vzz_axis": "along c (towards a neighbouring S)", "isotope": "67Zn", "quadrupole_coupling_size_MHz": 0.137, "highest_NQR_line_MHz": 0.041}, "Zn18": {"Vzz_1e21_V_per_m2": 0.034, "asymmetry": 0.0, "Vzz_axis": "along c (towards a neighbouring S)", "isotope": "67Zn", "quadrupole_coupling_size_MHz": 0.101, "highest_NQR_line_MHz": 0.03}, "Zn19": {"Vzz_1e21_V_per_m2": 0.015, "asymmetry": 0.0, "Vzz_axis": "along c (towards a neighbouring S)", "isotope": "67Zn", "quadrupole_coupling_size_MHz": 0.044, "highest_NQR_line_MHz": 0.013}, "Zn20": {"Vzz_1e21_V_per_m2": -0.069, "asymmetry": 0.0, "Vzz_axis": "along c (towards a neighbouring S)", "isotope": "67Zn", "quadrupole_coupling_size_MHz": 0.205, "highest_NQR_line_MHz": 0.061}, "S1": {"Vzz_1e21_V_per_m2": 0.089, "asymmetry": 0.0, "isotope": "33S", "quadrupole_coupling_size_MHz": 0.15, "highest_NQR_line_MHz": 0.075}, "S2": {"Vzz_1e21_V_per_m2": 0.079, "asymmetry": 0.0, "isotope": "33S", "quadrupole_coupling_size_MHz": 0.133, "highest_NQR_line_MHz": 0.067}, "S3": {"Vzz_1e21_V_per_m2": 0.2, "asymmetry": 0.0, "isotope": "33S", "quadrupole_coupling_size_MHz": 0.34, "highest_NQR_line_MHz": 0.17}, "S4": {"Vzz_1e21_V_per_m2": 0.2, "asymmetry": 0.0, "isotope": "33S", "quadrupole_coupling_size_MHz": 0.342, "highest_NQR_line_MHz": 0.171}, "S5": {"Vzz_1e21_V_per_m2": 0.2, "asymmetry": 0.0, "isotope": "33S", "quadrupole_coupling_size_MHz": 0.342, "highest_NQR_line_MHz": 0.171}, "S6": {"Vzz_1e21_V_per_m2": 0.008, "asymmetry": 0.0, "isotope": "33S", "quadrupole_coupling_size_MHz": 0.013, "highest_NQR_line_MHz": 0.007}, "S7": {"Vzz_1e21_V_per_m2": 0.016, "asymmetry": 0.0, "isotope": "33S", "quadrupole_coupling_size_MHz": 0.026, "highest_NQR_line_MHz": 0.013}, "S8": {"Vzz_1e21_V_per_m2": 0.2, "asymmetry": 0.0, "isotope": "33S", "quadrupole_coupling_size_MHz": 0.341, "highest_NQR_line_MHz": 0.171}, "S9": {"Vzz_1e21_V_per_m2": 0.014, "asymmetry": 0.0, "isotope": "33S", "quadrupole_coupling_size_MHz": 0.024, "highest_NQR_line_MHz": 0.012}, "S10": {"Vzz_1e21_V_per_m2": 0.083, "asymmetry": 0.0, "isotope": "33S", "quadrupole_coupling_size_MHz": 0.138, "highest_NQR_line_MHz": 0.069}, "S11": {"Vzz_1e21_V_per_m2": 0.017, "asymmetry": 0.0, "isotope": "33S", "quadrupole_coupling_size_MHz": 0.028, "highest_NQR_line_MHz": 0.014}, "S12": {"Vzz_1e21_V_per_m2": 0.081, "asymmetry": 0.0, "isotope": "33S", "quadrupole_coupling_size_MHz": 0.135, "highest_NQR_line_MHz": 0.068}, "S13": {"Vzz_1e21_V_per_m2": 0.017, "asymmetry": 0.0, "isotope": "33S", "quadrupole_coupling_size_MHz": 0.028, "highest_NQR_line_MHz": 0.014}, "S14": {"Vzz_1e21_V_per_m2": 0.081, "asymmetry": 0.0, "isotope": "33S", "quadrupole_coupling_size_MHz": 0.136, "highest_NQR_line_MHz": 0.068}, "S15": {"Vzz_1e21_V_per_m2": 0.2, "asymmetry": 0.0, "isotope": "33S", "quadrupole_coupling_size_MHz": 0.341, "highest_NQR_line_MHz": 0.171}, "S16": {"Vzz_1e21_V_per_m2": 0.007, "asymmetry": 0.0, "isotope": "33S", "quadrupole_coupling_size_MHz": 0.011, "highest_NQR_line_MHz": 0.006}, "S17": {"Vzz_1e21_V_per_m2": 0.017, "asymmetry": 0.0, "isotope": "33S", "quadrupole_coupling_size_MHz": 0.028, "highest_NQR_line_MHz": 0.014}, "S18": {"Vzz_1e21_V_per_m2": 0.081, "asymmetry": 0.0, "isotope": "33S", "quadrupole_coupling_size_MHz": 0.137, "highest_NQR_line_MHz": 0.068}, "S19": {"Vzz_1e21_V_per_m2": 0.008, "asymmetry": 0.0, "isotope": "33S", "quadrupole_coupling_size_MHz": 0.014, "highest_NQR_line_MHz": 0.007}, "S20": {"Vzz_1e21_V_per_m2": 0.2, "asymmetry": 0.0, "isotope": "33S", "quadrupole_coupling_size_MHz": 0.34, "highest_NQR_line_MHz": 0.17}}}, "ground_state": {"method": "r²SCAN", "program": "dft", "energy_above_hull_meV_per_atom": 0, "magnetic_order": "none"}, "run_times": {"this_property": ["r²SCAN single point with electric field gradients (40 atoms, 100 k-points): 29 s on 16 vCPUs (AMD EPYC)."]}}